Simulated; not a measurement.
{"material": "A free film of tetragonal (P4₂/nmc) HfO2 with (112) faces, 5 layers of cations thick, at its crystal's own lattice, bare", "series": ["A free film of tetragonal (P4₂/nmc) HfO2 with (112) faces, at its crystal's own lattice, bare. What changes is the thickness.", "A free film of HfO2 with faces that come from the fluorite cube's {110}, 5 layers of cations thick, at its crystal's own lattice, bare. What changes is the phase and its face.", "A free film of a compound in the phase tetragonal (P4₂/nmc) with (112) faces, 5 layers of cations thick, at its crystal's own lattice, bare. What changes is the compound."], "method": "Plane-wave PAW DFT in VASP 6.6.1, with static nuclei and a 600 eV cutoff, on a neutral periodic film of Hf10O20 with 14 Å of vacuum and a dipole correction. It was cut from the crystal's r²SCAN+rVV10 structure (indexed on a cell of 3.565, 3.565 and 5.157 Å at 90.0°, 90.0° and 90.0°), with a face of 5.042 × 7.212 Å at 90.0°. Energies are on a 2×1 k-mesh that is shifted off Γ. Levels are on a 2×2 one with Γ, which can miss a band's edge, and so are HSE06's energies, as differences from r²SCAN+rVV10's. One-shot HSE06 is HSE06's energy and levels on r²SCAN+rVV10's orbitals, without self-consistency. There is no vibrational energy, substrate or electrode. The learned potential PET-MAD, with an electrostatic term of ours, relaxed 226 arrangements of a face on 1 cut between the layers of cations, with the inside held, and then 51 whole films. It also relaxed 31 starts made from the forms that like films take at another thickness or strain, in a smaller cell or in a like compound. With steps from PET-MAD, r²SCAN+rVV10 relaxed 8 structures, and this is the lowest that keeps the phase. The others ended -0.78, -0.78, -0.78, -0.78, -0.78, -0.88 and -0.88 eV from it. No larger cell was searched, and no other phase unless this film or a like one fell into it. It was held to the symmetry that it was cut with. The other functionals' values are single points on that structure and on its crystal's. By our own marks, a film keeps its phase if at most a twentieth of its middle layers' bonds break, as few are new, and as vectors they lie within 0.3 Å of the crystal's on average, and keep 40% of the differences between their lengths. A bond that moves by over 1.2 Å counts as broken.", "known_errors": ["r²SCAN+rVV10's bare surface energies, as means over Wulff shapes, against 17 measured on oxides, nearly all by calorimetry on powders: 28% off on average (our mark is 25%), and 7 are too large in size; the changes between them are 79% off (mark 50%), and 37 of 49 go the right way. This missed our marks. The measurements disagree too: monoclinic ZrO2 has 3.45 J/m² by its heat of solution (Radha et al., 2009), and 1.93 by that of adsorbing water (Drazin and Castro, 2015).", "r²SCAN+rVV10's shifts of the outer atoms, against 18 from diffraction on TiO2, Al2O3, MgO and ZnO: 64% off on average (our mark is 40%), and 12 are too large in size; 16 of 18 have the right sign. This missed our marks.", "The crystals' ionisation energies in HSE06, one-shot or self-consistent, against 9 from photoemission on oxides and GaN: 7% off on average (our mark is 10%), and 3 are too large in size; the changes between them are 71% off (mark 50%), and 24 of 27 go the right way. This missed our marks.", "A search with twice the effort, from another seed, found a lower form, by over 0.02 J/m², in 0 of 40 bare films that keep their phase. The largest gain was 0.00 J/m², or 0% of their mean surface energy.", "The records give the forms so found, but a film with no such start may have missed as much.", "In PBEsol, Quantum ESPRESSO's energies for each area differ from VASP's by 1.1% on average, in 82 of our bare films.", "On average over the 348 of our bare HfO2 films that had both, one-shot HSE06 differs from self-consistent HSE06 by 0.3% in the energy for each area, +0.05 eV (+0.6%) in the ionisation energy and +0.13 eV (+2.5%) in the gap.", "Another code, our DFT code, with its own PAW files, puts the polar, antipolar and tetragonal crystals' r²SCAN+rVV10 energies over the monoclinic's within 2.1 meV per cation of VASP's, and within 3.5%."], "thickness_at_the_crystal's_density_nm": 0.9, "r²SCAN+rVV10_phase": "Of the 48 bonds that its middle has as cut, it has broken 0, and it has made 0 new. As vectors they lie 0.16 Å from the crystal's, and have 75% of the differences between their lengths. The coordination there is 7.6. So it keeps its phase, but only while its symmetry is held. Without its symmetry, the lowest film that was found lies 0.88 eV a cell (88 meV per cation) lower in r²SCAN+rVV10, at the same lattice. Of the 48 bonds that that one's middle has as cut, it has broken 6, and it has made 0 new. As vectors they lie 0.47 Å from the crystal's, and have 131% of the differences between their lengths. The coordination there is 5.9. So it has left its phase, as it was cut. Of the compound's crystals that we calculated, each turned and strained to fit, the nearest to its middle is tetragonal (P4₂/nmc), with the atoms a root-mean-square 0.33 Å off, and the next is cubic P-43m (the rhombohedral R3m phase before any strain), at 0.36 Å. That is no close fit.", "energies": {"about": "The film's energy over that of its crystal, for the area of its two faces, so it's their mean.", "surface_energy_J_per_m2": {"r²SCAN+rVV10": 2.149, "r²SCAN": 1.902, "PBEsol": 1.772, "LDA": 1.996, "one-shot HSE06": 1.773, "HSE06": 1.767, "spread_as_percent_of_the_main_value": 18}, "the_compound's_usual_phase": "monoclinic (P2₁/c)", "the_film's_energy_over_that_phase's_crystal_meV_per_cation": {"r²SCAN+rVV10": 1103.1, "r²SCAN": 1010.8, "PBEsol": 939.1, "LDA": 1020.5, "one-shot HSE06": 960.2, "HSE06": 957.0}, "its_own_crystal's_part_of_that_meV_per_cation": {"r²SCAN+rVV10": 127.8, "r²SCAN": 147.5, "PBEsol": 134.8, "LDA": 114.6, "one-shot HSE06": 155.5, "HSE06": 154.7}}, "r²SCAN+rVV10_stress": {"about": "The film's stress beyond its crystal's, as the mean of its two faces. It's positive where a face would shrink, and x is along the cell's first axis.", "surface_stress_N_per_m": {"xx": -1.53, "yy": 6.96, "xy": -0.01}}, "levels_eV": {"the_top's_vacuum_over_the_bottom's": {"r²SCAN+rVV10": 0.0, "r²SCAN": 0.0, "PBEsol": 0.0, "LDA": 0.0, "HSE06": 0.0}, "about_the_edges": "Against the vacuum beside each face. The film's own edges are its last filled and first empty levels, wherever in the film they lie. The crystal's edges are those of the bulk, placed by the mean potential at the middle layers' cations, so they leave out surface states and confinement.", "the_film's_own_edges": {"r²SCAN+rVV10": {"top": {"ionisation_energy": 5.48, "electron_affinity": 1.6}, "bottom": {"ionisation_energy": 5.48, "electron_affinity": 1.59}, "gap": 3.88}, "one-shot HSE06": {"top": {"ionisation_energy": 6.23, "electron_affinity": 1.34}, "bottom": {"ionisation_energy": 6.23, "electron_affinity": 1.34}, "gap": 4.89}, "HSE06": {"top": {"ionisation_energy": 6.15, "electron_affinity": 1.41}, "bottom": {"ionisation_energy": 6.15, "electron_affinity": 1.41}, "gap": 4.74}}, "the_crystal's_edges": {"r²SCAN+rVV10": {"top": {"ionisation_energy": 6.7, "electron_affinity": 1.52}, "bottom": {"ionisation_energy": 6.7, "electron_affinity": 1.52}, "gap": 5.17}, "one-shot HSE06": {"top": {"ionisation_energy": 7.41, "electron_affinity": 1.06}, "bottom": {"ionisation_energy": 7.41, "electron_affinity": 1.06}, "gap": 6.35}, "HSE06": {"top": {"ionisation_energy": 7.35, "electron_affinity": 1.1}, "bottom": {"ionisation_energy": 7.35, "electron_affinity": 1.1}, "gap": 6.25}}}, "r²SCAN+rVV10_structure": {"about": "Coordinations are Hoppe's effective ones, with their weighted bond lengths. An anion's charge is Bader's, with its hydrogens'. A face's anions are those down to 1.2 Å under its outer layer of cations.", "space_group_within_0.05_A": "P2/c", "its_cut_leaves_two_like_faces": true, "the_crystal": {"coordination": 6.8, "bond_A": 2.143, "bader_charge_e": 2.67, "anions": ["8 O on 4 cations at 2.21 Å, -1.34 e"]}, "layers_of_cations_from_the_top": {"coordination": [5.3, 6.5, 7.6, 6.5, 5.3], "bond_A": [2.089, 2.136, 2.175, 2.136, 2.089], "bader_charge_e": [2.6, 2.66, 2.69, 2.66, 2.6]}, "spacings_between_them_A": [1.45, 1.933, 1.933, 1.45], "their_changes_from_the_crystal's_percent": [-19.6, 7.2, 7.2, -19.6], "each_face's_anions_and_any_foreign_ones_inside": {"top": ["4 O on 3 cations at 2.18 Å, -1.31 e"], "bottom": ["4 O on 3 cations at 2.18 Å, -1.31 e"]}, "cell_A": [[5.042, 0.0, 0.0], [0.0, 7.212, 0.0], [0.0, 0.0, 21.6]], "fractional_positions": {"O": "0.2624 0.8308 0.6753; 0.7376 0.3308 0.6753; 0.7410 0.7982 0.6605; 0.2590 0.2982 0.6605; 0.2457 0.5836 0.5866; 0.7543 0.0836 0.5866; 0.7437 0.5344 0.5786; 0.2563 0.0344 0.5786; 0.2551 0.3190 0.5117; 0.7449 0.8190 0.5117; 0.7449 0.2937 0.4883; 0.2551 0.7937 0.4883; 0.2563 0.0784 0.4214; 0.7437 0.5784 0.4214; 0.7543 0.0292 0.4134; 0.2457 0.5292 0.4134; 0.2590 0.8145 0.3395; 0.7410 0.3145 0.3395; 0.7376 0.7820 0.3247; 0.2624 0.2820 0.3247", "Hf": "0.5139 0.5566 0.6566; 0.4861 0.0566 0.6566; 0.9973 0.8113 0.5895; 0.0027 0.3113 0.5895; 0.5121 0.0564 0.5000; 0.4879 0.5564 0.5000; 0.9973 0.3014 0.4105; 0.0027 0.8014 0.4105; 0.5139 0.5561 0.3434; 0.4861 0.0561 0.3434"}}, "run_times": ["a crystal's r²SCAN+rVV10 relaxation in VASP, with steps from PET-MAD, 6 runs (12 atoms): 264 to 519 s each on 8 vCPUs (AMD EPYC).", "a search of the faces with the learned potential PET-MAD, 2 runs (30 atoms): 182 to 320 s each on 16 vCPUs (AMD EPYC).", "a film's r²SCAN+rVV10 relaxation in VASP, with steps from PET-MAD, 8 runs (30 atoms): 230 to 2,073 s each on 16 vCPUs (AMD EPYC, Intel Xeon).", "relaxations with the learned potential PET-MAD, 3 runs (30 atoms): 51 to 105 s each on 8 vCPUs (AMD EPYC, Intel Xeon).", "a film's single points in VASP, in r²SCAN+rVV10, r²SCAN, PBEsol and the LDA, with Bader's charges by critic2 (30 atoms): 284 s on 16 vCPUs (AMD EPYC).", "a film's one-shot HSE06 single point in VASP, after one in r²SCAN+rVV10 (30 atoms): 282 s on 16 vCPUs (Intel Xeon).", "a film's HSE06 single point in VASP, after one in r²SCAN+rVV10 (30 atoms): 2,817 s on 16 vCPUs (Intel Xeon).", "a crystal's single points in VASP, in r²SCAN+rVV10, r²SCAN, PBEsol and the LDA, with Bader's charges by critic2, 2 runs (12 atoms): 172 to 288 s each on 8 vCPUs (AMD EPYC, Intel Xeon).", "a crystal's one-shot HSE06 single point in VASP, after one in r²SCAN+rVV10, 3 runs (12 atoms): 135 to 157 s each on 8 vCPUs (AMD EPYC).", "a crystal's HSE06 single point in VASP, after one in r²SCAN+rVV10, 3 runs (12 atoms): 583 to 984 s each on 32 vCPUs (AMD EPYC).", "a crystal's r²SCAN+rVV10 relaxation in VASP, with steps from PET-MAD, 3 runs (12 to 24 atoms): 415 to 482 s each on 16 vCPUs (AMD EPYC).", "a crystal's single points in VASP, in r²SCAN+rVV10, r²SCAN, PBEsol and the LDA, with Bader's charges by critic2 (12 atoms): 176 s on 16 vCPUs (AMD EPYC)."]}